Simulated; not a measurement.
{"material": "Pm-3m HoRh(110) on Pnma Co₂Si(100)", "family": "joints between two conductors", "design": {"substrate": "Co2Si", "film": "HoRh", "fit": 1}, "method": "One abrupt interface between two stoichiometric slabs in vacuum, at 0 K, with the film strained to the substrate. Indices are on the axes of each space group's standard setting. Each crystal was relaxed beforehand in r²SCAN+rVV10 in VASP. The learned potential PET-MAD ranked its faces and endings, and with D3 chose the arrangement, and but for magnetic metals and some other magnets set the film's thinning and inner displacements and each slab's far face, which DFT holds as they are. r²SCAN+rVV10 in our DFT code (PAW, 480 eV, dipole correction) relaxed up to 6 Å on each side of the interface, and the same atoms of each slab alone, for up to three pairs of endings. The values are those of the pair with the highest work of separation less the cost of its two cuts, which is the potential's less what the bare slabs gain in DFT.", "check_against_measurements": {"summary": "The works were compared with published values for 30 pairs. The 6 pairs of solid elements, whose values rest on estimated surface energies, were 0.27 J/m² off (root mean square), but the 24 of a metal on a carbide, nitride or boride, mostly measured as liquid drops and then raised by 28% (the median by which the solid metals' calculated surface energies exceed their liquids' measured surface tensions), were 1.3 J/m² too high on average, and their differences hardly beat predicting none (1.15 against 1.26 J/m²). The work functions of 41 faces, nearly all of elements, were 0.31 eV off, and 0.11 eV too low on average. Works between other compounds, and the distance, are unchecked. About a fifth of the library was added after this comparison: most of its magnets, ordered alloys and semimetals, every crystal of over 24 atoms, and those with Pr, Nd or a noble gas.", "properties": {"work of separation": {"bar": "missed, with an error in a change of 1.18 J/m², against a bar of 0.45 and 1.44 for predicting no change", "least_change_taken_as_resolved": "1.45 J/m²"}, "contact potential": {"bar": "missed, with an error in a change of 0.41 eV, against a bar of 0.30 and 0.82 for predicting no change", "least_change_taken_as_resolved": "0.45 eV"}}}, "known_limit": "Where our DFT code holds a lanthanide's 4f shell in the core, it uses pslibrary's PAW files with an added f projector. That projector was set by agreement with VASP, so a repeat in VASP isn't wholly independent.", "warnings": ["Co₂Si is taken to have no magnetic order, and so has no spin here, whether or not r²SCAN would give it a moment.", "The 4f electrons of Ho are held in the core, as for a trivalent atom, by pslibrary's PAW files with an added f projector that was set by agreement with VASP.", "Nothing tests how far the two crystals would react in time, or whether this interface could be grown. Other faces, endings or oxygen contents can give very different values."], "substrate": {"formula": "Co2Si", "space_group": "Pnma", "lattice_lengths_A": [4.798, 3.659, 6.982], "face": "(100)", "cells_in_the_ending": 1, "outer_planes_before_relaxing": "Co, Co at 0.4 Å, CoSi at 1.1 Å, CoSi at 1.7 Å", "on_the_relaxed_bare_face": "each element's outermost atom lies at a depth of 0.0 Å for Co and 0.8 Å for Si", "bare_work_function_eV": 4.06}, "film": {"formula": "HoRh", "space_group": "Pm-3m", "lattice_lengths_A": [3.374, 3.374, 3.374], "face": "(110)", "cells_in_the_ending": 1, "outer_planes_before_relaxing": "HoRh, HoRh at 2.4 Å", "on_the_relaxed_bare_face": "each element's outermost atom lies at a depth of 0.0 Å for Ho and 0.3 Å for Rh", "note": "The lattice lengths are the unstrained crystal's, and the bare levels the strained film's.", "bare_work_function_eV": 3.79}, "fit": "5 cells of HoRh(110) on 3 of Co₂Si(100), with [1-1-2] along [011], in 76.7 Å² and 140 atoms; the film is strained by +0.0% and −4.8% in the plane and +2.7% along its normal", "values": {"work_of_separation_J_per_m2": 3.69, "shortest_distance_across_A": 2.39, "contact_potential_eV": -0.26}, "standard_errors": {"work_of_separation_J_per_m2": 0.14, "contact_potential_eV": 0.18}, "definitions": {"work_of_separation_J_per_m2": "The energy to part the interface into two relaxed slabs, with the film still strained.", "shortest_distance_across_A": "The shortest distance between an atom of the substrate and one of the film.", "contact_potential_eV": "The film's work function less the substrate's, on the bare faces that join.", "standard_errors": "Rough allowances for tied endings, a field in a slab, charge in r²SCAN's bands or a semimetal's gap on the k-mesh. They aren't statistical, and leave out the method's own error."}, "search": ["the learned potential PET-MAD, with D3's dispersion, relaxed 30 placings of 3 pairs of endings, and has a work of separation of 3.79 J/m² for this one", "Co₂Si ends, before relaxing and in one cell of its face, in Co, Co at 0.4 Å, CoSi at 1.1 Å, CoSi at 1.7 Å", "HoRh ends, before relaxing and in one cell of its face, in HoRh, HoRh at 2.4 Å", "the potential has no spin, and was given Y in place of Ho"], "other_endings": ["in the same DFT with Co₂Si ending in Co, CoSi at 0.7 Å, CoSi at 1.3 Å, Co at 2.0 Å, which ranks 0.16 J/m² behind: contact potential −0.61 eV and work of separation 3.41 J/m², with a bare work function of 4.41 eV for Co₂Si and Ho–Co nearest across (its joined cell's furthest atom, of Si, moved 0.59 Å)", "in the same DFT with Co₂Si ending in CoSi, CoSi at 0.7 Å, Co at 1.4 Å, Co at 1.8 Å, which ranks 0.30 J/m² behind: contact potential −0.97 eV and work of separation 3.40 J/m², with a bare work function of 4.77 eV for Co₂Si and Rh–Si nearest across (its joined cell's furthest atom, of Rh, moved 0.71 Å)", "another pair of endings ties with the first, in this ranking or in the potential's alone, so its values could have come first"], "bonding": "shortest distance across 2.39 Å (Rh–Co, the film's atom first); contacts within 1.17 times their covalent radii and 0.7 Å of both atoms' shortest: Rh–Co 18.3 per nm² at 2.39–2.88 Å, Rh–Si 5.2 per nm² at 2.46–2.72 Å, Ho–Co 22.2 per nm² at 2.51–3.25 Å, Ho–Si 6.5 per nm² at 3.00–3.24 Å", "structure": {"cell_A": [[3.659, 6.982, 0.0], [-7.319, 6.982, 0.0], [0.0, 0.0, 35.84]], "symbols": "Co Si Si Co Co Co Co Si Si Co Co Co Co Si Si Co Co Co Co Si Si Co Co Co Co Si Si Co Co Co Co Si Si Co Co Co Co Si Si Co Co Co Co Si Si Co Co Co Co Si Si Co Co Co Co Si Si Co Co Co Co Si Si Co Co Co Co Si Si Co Co Co Co Si Si Co Co Co Co Si Si Co Co Co Co Si Si Co Co Co Ho Rh Ho Rh Ho Rh Ho Rh Ho Rh Ho Rh Ho Rh Ho Rh Ho Rh Ho Rh Ho Rh Ho Rh Ho Rh Ho Rh Ho Rh Ho Rh Ho Rh Ho Rh Ho Rh Ho Rh Ho Rh Ho Rh Ho Rh Ho Rh Ho Rh", "substrate_atoms": 90, "positions_from_the_learned_potential_A": [[-2.75, 7.46, 6.53], [-2.74, 9.7, 6.66], [-4.58, 6.29, 7.12], [-0.91, 10.92, 7.26], [-0.92, 8.59, 7.77], [-2.75, 12.38, 8.11], [-2.74, 10.02, 8.88], [-2.74, 7.69, 8.87], [-0.91, 11.21, 9.48], [-4.58, 6.54, 9.52], [-0.91, 8.93, 10.19], [-2.74, 12.02, 10.55], [-2.75, 7.43, 11.17], [-2.74, 9.74, 11.32], [-4.57, 6.24, 11.8], [-0.91, 10.93, 11.93], [-0.92, 8.5, 12.57], [-2.74, 12.46, 12.92], [-2.75, 10.02, 13.56], [-2.75, 7.73, 13.73], [-0.9, 11.21, 14.17], [-4.57, 6.55, 14.34], [-0.96, 8.98, 14.95], [-2.7, 11.99, 15.25], [-2.72, 7.47, 16.0], [-2.75, 9.69, 16.53], [-4.59, 6.37, 16.64], [-0.89, 10.98, 16.6], [-0.8, 8.62, 17.25], [-2.76, 12.19, 17.52], [-6.41, 7.46, 6.53], [0.92, 2.72, 6.66], [2.74, 6.29, 7.12], [-4.57, 10.92, 7.26], [-4.57, 8.59, 7.77], [0.91, 5.4, 8.11], [0.91, 3.04, 8.88], [-6.4, 7.69, 8.87], [-4.57, 11.21, 9.48], [2.74, 6.54, 9.52], [-4.57, 8.93, 10.19], [0.91, 5.04, 10.55], [-6.4, 7.43, 11.17], [0.92, 2.75, 11.32], [2.74, 6.24, 11.8], [-4.57, 10.93, 11.93], [-4.58, 8.5, 12.57], [0.91, 5.47, 12.94], [0.92, 3.04, 13.57], [-6.41, 7.72, 13.75], [-4.58, 11.23, 14.14], [2.74, 6.52, 14.39], [-4.57, 8.97, 14.97], [0.86, 5.01, 15.32], [-6.46, 7.42, 16.01], [0.89, 2.73, 16.36], [2.7, 6.28, 16.8], [-4.57, 10.97, 16.43], [-4.65, 8.61, 17.36], [0.97, 5.1, 17.69], [0.91, 7.46, 6.53], [-2.74, 2.72, 6.66], [-0.92, 6.29, 7.12], [-0.91, 3.94, 7.26], [-0.92, 1.61, 7.77], [-2.75, 5.4, 8.11], [-2.74, 3.04, 8.88], [0.92, 7.69, 8.87], [-0.91, 4.23, 9.48], [-0.92, 6.54, 9.52], [-0.91, 1.94, 10.19], [-2.74, 5.04, 10.55], [0.91, 7.43, 11.17], [-2.74, 2.75, 11.32], [-0.91, 6.24, 11.8], [-0.91, 3.94, 11.93], [-0.91, 1.51, 12.57], [-2.74, 5.47, 12.92], [-2.74, 3.04, 13.58], [0.92, 7.71, 13.69], [-0.91, 4.24, 14.18], [-0.92, 6.55, 14.35], [-0.88, 2.01, 14.96], [-2.74, 5.02, 15.27], [0.92, 7.41, 15.93], [-2.72, 2.73, 16.13], [-0.87, 6.32, 16.7], [-0.94, 3.98, 16.72], [-0.97, 1.52, 17.25], [-2.79, 5.37, 17.53], [-0.23, 2.36, 29.31], [-2.79, 3.75, 29.04], [-1.33, 4.45, 26.76], [-1.7, 1.66, 26.85], [-0.24, 2.36, 24.29], [-2.8, 3.76, 24.29], [-1.44, 4.5, 21.8], [-1.7, 1.63, 21.8], [-0.16, 2.65, 19.38], [-2.85, 3.22, 18.56], [-2.43, 6.55, 29.31], [-4.99, 7.94, 29.04], [-3.53, 8.64, 26.76], [-3.89, 5.85, 26.85], [-2.43, 6.55, 24.29], [-4.99, 7.95, 24.29], [-3.51, 8.73, 21.89], [-3.88, 5.92, 22.03], [-2.51, 7.49, 19.01], [-5.16, 8.2, 19.68], [-4.62, 10.74, 29.31], [0.14, 5.15, 29.04], [1.6, 5.85, 26.76], [1.23, 3.06, 26.85], [-4.63, 10.74, 24.29], [0.13, 5.15, 24.29], [1.56, 5.81, 21.78], [1.24, 3.08, 21.91], [-4.47, 10.93, 19.27], [-0.95, 5.25, 19.2], [0.5, 7.95, 29.31], [-2.06, 9.34, 29.04], [-0.6, 10.04, 26.76], [-0.97, 7.25, 26.85], [0.5, 7.95, 24.29], [-2.07, 9.34, 24.29], [-0.54, 9.91, 21.6], [-0.99, 7.21, 21.76], [0.78, 7.51, 19.1], [-1.89, 10.03, 19.0], [-5.36, 5.15, 29.31], [3.06, 6.55, 29.04], [-6.45, 7.25, 26.76], [-3.16, 11.44, 26.85], [-5.36, 5.15, 24.29], [3.06, 6.55, 24.29], [-6.51, 7.27, 21.89], [-3.07, 11.49, 21.78], [-4.8, 5.46, 19.53], [3.39, 6.72, 19.27]], "relaxed_positions_A": [[-2.75, 7.46, 6.53], [-2.74, 9.7, 6.66], [-4.58, 6.29, 7.12], [-0.91, 10.92, 7.26], [-0.92, 8.59, 7.77], [-2.75, 12.38, 8.11], [-2.74, 10.02, 8.88], [-2.74, 7.69, 8.87], [-0.91, 11.21, 9.48], [-4.58, 6.54, 9.52], [-0.91, 8.93, 10.19], [-2.74, 12.02, 10.55], [-2.75, 7.43, 11.17], [-2.74, 9.74, 11.32], [-4.57, 6.24, 11.8], [-0.91, 10.93, 11.93], [-0.92, 8.49, 12.57], [-2.74, 12.46, 12.95], [-2.75, 10.02, 13.55], [-2.75, 7.74, 13.75], [-0.9, 11.2, 14.19], [-4.56, 6.53, 14.36], [-0.95, 8.98, 14.96], [-2.7, 11.98, 15.27], [-2.73, 7.47, 16.02], [-2.77, 9.71, 16.6], [-4.59, 6.37, 16.69], [-0.88, 10.98, 16.63], [-0.83, 8.62, 17.29], [-2.76, 12.15, 17.55], [-6.41, 7.46, 6.53], [0.92, 2.72, 6.66], [2.74, 6.29, 7.12], [-4.57, 10.92, 7.26], [-4.57, 8.59, 7.77], [0.91, 5.4, 8.11], [0.91, 3.04, 8.88], [-6.4, 7.69, 8.87], [-4.57, 11.21, 9.48], [2.74, 6.54, 9.52], [-4.57, 8.93, 10.19], [0.91, 5.04, 10.55], [-6.4, 7.43, 11.17], [0.92, 2.75, 11.32], [2.74, 6.24, 11.8], [-4.57, 10.93, 11.93], [-4.58, 8.48, 12.58], [0.91, 5.47, 12.96], [0.92, 3.03, 13.56], [-6.41, 7.72, 13.79], [-4.58, 11.21, 14.16], [2.73, 6.51, 14.41], [-4.56, 8.95, 14.98], [0.84, 5.01, 15.34], [-6.45, 7.4, 16.03], [0.89, 2.73, 16.38], [2.71, 6.26, 16.84], [-4.6, 10.97, 16.43], [-4.65, 8.61, 17.38], [0.96, 5.13, 17.73], [0.91, 7.46, 6.53], [-2.74, 2.72, 6.66], [-0.92, 6.29, 7.12], [-0.91, 3.94, 7.26], [-0.92, 1.61, 7.77], [-2.75, 5.4, 8.11], [-2.74, 3.04, 8.88], [0.92, 7.69, 8.87], [-0.91, 4.23, 9.48], [-0.92, 6.54, 9.52], [-0.91, 1.94, 10.19], [-2.74, 5.04, 10.55], [0.91, 7.43, 11.17], [-2.74, 2.75, 11.32], [-0.91, 6.24, 11.8], [-0.91, 3.94, 11.93], [-0.91, 1.5, 12.58], [-2.74, 5.47, 12.94], [-2.74, 3.03, 13.58], [0.92, 7.72, 13.73], [-0.91, 4.23, 14.19], [-0.92, 6.55, 14.37], [-0.88, 2.01, 14.97], [-2.73, 5.01, 15.29], [0.92, 7.39, 15.97], [-2.72, 2.69, 16.18], [-0.88, 6.32, 16.72], [-0.94, 3.96, 16.78], [-0.95, 1.5, 17.28], [-2.78, 5.35, 17.55], [-0.19, 2.33, 29.23], [-2.75, 3.73, 28.96], [-1.29, 4.43, 26.68], [-1.66, 1.63, 26.77], [-0.2, 2.33, 24.21], [-2.76, 3.73, 24.21], [-1.39, 4.46, 21.8], [-1.67, 1.61, 21.76], [-0.14, 2.64, 19.37], [-2.87, 3.21, 18.59], [-2.39, 6.52, 29.23], [-4.95, 7.92, 28.96], [-3.49, 8.62, 26.68], [-3.86, 5.82, 26.77], [-2.39, 6.52, 24.21], [-4.96, 7.92, 24.21], [-3.49, 8.71, 21.83], [-3.84, 5.9, 21.97], [-2.53, 7.45, 18.99], [-5.15, 8.18, 19.69], [-4.59, 10.71, 29.23], [0.17, 5.12, 28.96], [1.63, 5.82, 26.68], [1.27, 3.03, 26.77], [-4.59, 10.71, 24.21], [0.17, 5.13, 24.21], [1.59, 5.79, 21.73], [1.25, 3.07, 21.89], [-4.49, 10.92, 19.26], [-0.95, 5.26, 19.22], [0.54, 7.92, 29.23], [-2.02, 9.31, 28.96], [-0.56, 10.01, 26.68], [-0.93, 7.22, 26.77], [0.53, 7.92, 24.21], [-2.03, 9.32, 24.21], [-0.51, 9.9, 21.6], [-0.97, 7.19, 21.73], [0.77, 7.52, 19.11], [-1.93, 9.98, 19.08], [-5.32, 5.12, 29.23], [3.1, 6.52, 28.96], [-6.42, 7.22, 26.68], [-3.12, 11.41, 26.77], [-5.32, 5.13, 24.21], [3.1, 6.52, 24.21], [-6.48, 7.25, 21.87], [-3.05, 11.47, 21.76], [-4.82, 5.43, 19.53], [3.37, 6.71, 19.29]], "largest_force_eV_per_A": 0.028}, "notes_on_the_results": {"warnings": ["Co₂Si relaxed to a volume 6% under that of the measured structure from which it started."]}, "run_times": ["structure search with the learned potential PET-MAD and D3 (140 atoms): 277 s on 16 vCPUs (Intel Xeon).", "r²SCAN+rVV10 relaxation of a slab in our DFT code, 7 runs (50 to 140 atoms): 58 to 642 s each on 16 vCPUs (Intel Xeon).", "r²SCAN+rVV10 single point of a slab in our DFT code, 7 runs (50 to 140 atoms): 23 to 904 s each on 16 vCPUs (AMD EPYC, Intel Xeon)."]}